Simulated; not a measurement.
{"formula": "HfReSi2", "space_group": "Pbam", "property": "relaxed structure and formation energy", "method": {"name": "r²SCAN", "program": "our DFT code", "known_error": "On alloys and other crystals with few anions or none in our tests, it missed measured formation enthalpies by 0.05 eV per atom and volumes by 1.5% on average. Its competing phases and elements may have used any of our builds. Put on one zero, their energies agreed within 0.13 meV per atom in nine of ten, but about one magnetic run in fifty ended in another state."}, "notes": ["A learned potential took the relaxation's first steps, and DFT finished it. No distortion of lower symmetry was looked for, except any that an order of spins or orbitals brings, so the crystal may be unstable against one.", "The values with spin–orbit coupling rest on a further run, with no atom moved. All the others leave it out. In our tests on six compounds, our DFT code and VASP differed by 0.01 eV per atom on average in the coupling's effect on the formation energy.", "The hull is built from a list of measured and predicted phases of these elements, in the same method. Most of those were relaxed by a learned potential and then loosely by DFT, which in a few left the potential's cell as it was.", "In our tests the cohesive energies of 22 transition metals missed by 0.4 eV per atom on average, and a compound carries its elements' errors in proportion.", "The states at the Fermi level are averaged over about 0.1 eV.", "A label such as Hf1 counts that element's sites, in the structure's order.", "The formation energy is relative to hcp Hf, hcp Re and diamond Si.", "Our list of phases has no other structure of this formula, so none was compared."], "structure": {"cell": {"a": 9.14, "b": 10.021, "c": 8.066}, "sites": [["Hf", "4g", 0.1704, 0.1792, 0], ["Hf", "8i", 0.1751, 0.4513, 0.2471], ["Re", "4e", 0, 0, 0.2443], ["Re", "8i", 0.0853, 0.7382, 0.2494], ["Si", "4g", 0.0342, 0.6145, 0], ["Si", "4g", 0.1309, 0.8978, 0], ["Si", "4h", 0.0351, 0.6148, 0.5], ["Si", "4h", 0.1229, 0.9048, 0.5], ["Si", "8i", 0.166, 0.1807, 0.3542]], "relaxed_in": "r²SCAN", "before_relaxation": {"source": "a calculated one from the Materials Project", "space_group": "Pbam", "cell": {"a": 9.186, "b": 10.083, "c": 8.092}, "sites": [["Hf", "4g", 0.1698, 0.1788, 0], ["Hf", "8i", 0.1749, 0.4509, 0.2478], ["Re", "4e", 0, 0, 0.2444], ["Re", "8i", 0.0852, 0.7379, 0.2492], ["Si", "4g", 0.0344, 0.6136, 0], ["Si", "4g", 0.1318, 0.8984, 0], ["Si", "4h", 0.038, 0.6137, 0.5], ["Si", "4h", 0.1245, 0.9039, 0.5], ["Si", "8i", 0.1661, 0.1808, 0.354]]}}, "values": {"formation_energy_eV_per_atom": -0.623, "energy_above_hull_meV_per_atom": 57, "cohesive_energy_eV_per_atom": 6.43, "band_gap_eV": 0.0, "states_at_fermi_level_per_eV_per_atom": 0.48, "unenhanced_sommerfeld_coefficient_mJ_per_K2_per_mol_of_atoms": 1.13, "density_g_per_cm3": 11.35, "volume_Å3_per_atom": 15.39, "magnetic_order": "none", "formation_energy_with_spin_orbit_eV_per_atom": -0.612, "band_gap_with_spin_orbit_eV": 0.0, "states_at_fermi_level_with_spin_orbit_per_eV_per_atom": 0.46, "dimensions_of_bonding": 3, "is_polar": false, "nearest_neighbours_Å": {"Si–Si": 2.35, "Re–Si": 2.41, "Hf–Si": 2.72}, "neighbours": {"Hf1": "7 Si at 2.78 to 2.86 Å, 6 Re (2 at 3.06, 2 at 3.09 and 2 at 3.19 Å) and 4 Hf (2 at 3.34 and 2 at 3.38 Å)", "Hf2": "8 Si at 2.72 to 2.91 Å, 4 Re at 2.99 to 3.06 Å and 3 Hf (1 at 3.34, 1 at 3.35 and 1 at 3.38 Å)", "Re1": "6 Si (4 at 2.52 and 2 at 2.53 Å), 2 Re at 2.74 Å and 4 Hf (2 at 3.01 and 2 at 3.09 Å) [distorted icosahedron]", "Re2": "6 Si at 2.41 to 2.64 Å, 1 Re at 2.74 Å and 5 Hf at 2.99 to 3.19 Å [distorted icosahedron]", "Si1": "1 Si at 2.38 Å, 2 Re at 2.41 Å and 6 Hf at 2.78 to 2.88 Å", "Si2": "4 Re (2 at 2.52 and 2 at 2.60 Å) and 5 Hf at 2.72 to 2.86 Å", "Si3": "1 Si at 2.39 Å, 2 Re at 2.41 Å and 4 Hf (2 at 2.88 and 2 at 2.91 Å)", "Si4": "4 Re (2 at 2.53 and 2 at 2.64 Å), 2 Hf at 2.79 Å and 6 Si (1 at 2.95, 3 at 3.01 and 2 at 3.03 Å)", "Si5": "1 Si at 2.35 Å, 3 Re (1 at 2.49, 1 at 2.52 and 1 at 2.58 Å) and 3 Hf (2 at 2.85 and 1 at 2.86 Å)"}, "lowest_mixture_of_other_formulas": [{"formula": "Re4Si7", "space_group": "Cm", "share_of_atoms": 0.393, "formation_energy_eV_per_atom": -0.421, "structure_is_from": "the Materials Project"}, {"formula": "HfReSi", "space_group": "P-62m", "share_of_atoms": 0.321, "formation_energy_eV_per_atom": -0.841, "structure_is_from": "the Materials Project"}, {"formula": "HfSi", "space_group": "Pnma", "share_of_atoms": 0.286, "formation_energy_eV_per_atom": -0.857, "structure_is_from": "the Materials Project"}], "energy_above_that_mixture_meV_per_atom": 57}, "notes_on_the_results": {"notes": ["The relaxed crystal is itself among the listed phases, one from the Materials Project, and the Materials Project or the COD lists a sample in its space group.", "No lower state came from starting with parallel or opposed spins."]}, "run_times": {"relaxation_and_ground_state": ["The learned potential PET-MAD, first guess at the structure, which DFT may not use (48 atoms): 15 s on 4 vCPUs (AMD EPYC).", "Our DFT code, r²SCAN single point, 15 runs: from 22 s (48 atoms, 54 k-points, spin-polarised, light settings) to 2.4 min (96 atoms, 24 k-points, spin-polarised, light settings) on 16 vCPUs, summing to 15 min.", "Our DFT code, r²SCAN relaxation (48 atoms, 54 k-points, 6 steps): 26 s on 16 vCPUs (AMD EPYC).", "Our DFT code, r²SCAN single point with band energies (48 atoms, 72 k-points, bands at 93 k-points): 2.0 min on 16 vCPUs (Intel Xeon).", "Our DFT code, r²SCAN single point with density of states (48 atoms, 36 k-points, 288-point k-mesh for the density of states): 33 s on 16 vCPUs (AMD EPYC).", "Our DFT code, r²SCAN+SOC single point with density of states (48 atoms, 36 k-points, 288-point k-mesh for the density of states): 2.2 min on 16 vCPUs (AMD EPYC).", "Together these used 5.5 vCPU-hours."]}}